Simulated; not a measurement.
{"formula": "TaNbW", "space_group": "C2/m", "property": "Bader charges", "method": {"name": "r²SCAN, with Bader's analysis of the density", "program": "our DFT code", "known_error": "In our tests on over 100 crystals, our DFT code's and VASP's mean charges of an element differed by 0.01 e in the median, and by about 0.3 e at most, in perchlorates, where our DFT code's match a calculation with all the electrons."}, "notes": ["A Bader charge is not an oxidation state: in a salt it's usually smaller, and in an alloy it also counts how the atoms share the space.", "Our own script averages the atoms' charges, and gives any maximum of the density on a bond between two like atoms of a non-metal or metalloid to those atoms.", "Electrons between the atoms, as in an electride, count as an atom's unless the density has a maximum there.", "The values leave out spin–orbit coupling."], "caution": "The crystal's structure or ground state is in some doubt; see the notes after the results.", "structure": {"cell": {"a": 10.329, "b": 3.242, "c": 6.487, "beta": 108.03}, "sites": [["Ta", "4i", 0.1599, 0, 0.0805], ["Nb", "4i", 0.1623, 0, 0.5807], ["W", "4i", 0.4979, 0, 0.2502]], "relaxed_in": "r²SCAN", "starting_structure": "a calculated one from the Alexandria database"}, "values": {"mean_charges_e": {"Ta": 0.35, "Nb": 0.43, "W": -0.78}, "mean_basin_volumes_Å3": {"Ta": 16.5, "Nb": 15.6, "W": 19.5}}, "ground_state": {"method": "r²SCAN", "program": "our DFT code", "energy_above_hull_meV_per_atom": 19, "magnetic_order": "none"}, "notes_on_the_results": {"notes": ["The remaining notes are on the crystal's structure and ground state.", "Learned potentials relaxed some other structures of this formula and put them higher, and DFT didn't calculate them, so one may still be lower."]}, "run_times": {"this_property": ["Our DFT code, r²SCAN single point with Bader charges (6 atoms, 972 k-points): 85 s on 4 vCPUs (Intel Xeon)."]}}